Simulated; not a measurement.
{"material": "amorphous Y₇₆Zr₁₇Si₇ oxide", "nominal_atomic_percent": {"O": 61.83, "Si": 2.67, "Y": 29.01, "Zr": 6.49}, "how_its_cells_were_made": "The learned potential PET-MAD-S 1.6 cooled 6 melts of about 99 atoms (starting temperature 3700 to 4200 K) at 82 to 270 K/ps, with its pressure corrected to DFT's, to 45% of their starting temperature, and then to 300 K in a few ps. VASP, in r²SCAN+rVV10 without spin, then relaxed each glass's atoms and volume at 0 K. Springs kept the hot anions from pairing. So fast a quench leaves more disorder than a real glass has, and the composition may really crystallise or unmix.", "cells": 6, "density": {"method": "The volume that VASP's r²SCAN+rVV10 gave after the learned potential's quench.", "known_error": "It was 4% from the measured density (root mean square) in 45 oxide glasses and dense films.", "g_per_cm3": 5.1}, "thermal_conductivity": {"method": "Calculated by the harmonic theory of Allen and Feldman, in r²SCAN+rVV10 without spin, by our plane-wave PAW DFT code. That relaxed each cell's atoms again at its volume, to 0.003 eV/Å, and found its force constants by perturbation theory, at 500 eV and Γ. They were interpolated to 4×4×4 wavevectors, with the long-ranged forces of the Born charges. A mode's diffusivity sums its couplings to the others by the heat flux, and we gave that sum's delta function a Gaussian's standard deviation of 1 to 1.1 meV, which is four spacings of the lower half of the modes. The modes have Bose–Einstein statistics, and the structure is frozen at every temperature. Anharmonicity, the long free paths of sound waves, any electrons' heat and a film's interfaces are left out.", "known_error": "It usually reads low, and it failed its check on films. For about 55 bulk oxide glasses at room temperature, it gave a median 0.8 of the measured value, and 0.65 to 1.1 for eight in ten. About a quarter of those were measured as diffusivities, which we multiplied by our own heat capacities. For 19 oxide and nitride films the median was 0.8 too, but that range was 0.5 to 1.6, and it predicted the changes between one laboratory's films no better than assuming none. In–Zn and In–Ga–Zn oxides read 0.45 to 0.75, and no oxide of Hf or Zr could be checked. Other temperatures are nearly unchecked, and the cold values can be much lower still, as Si₃N₄'s was at 100 K.", "numerical_tests": "In tests on three to fourteen oxide cells each, other k-points, a higher cutoff or HSE06 moved the value at 300 K by under 2%. Twice the atoms moved Al₂O₃'s by 2%, and SiO₂'s by −1 ± 8%. VASP's force constants, with our own sum, agreed within 3% in two cells.", "cautions": ["Some of these results are doubtful; see the notes after them."], "at_300_k_w_per_m_k": 0.917, "its_standard_error_over_the_cells": 0.02, "by_cell_at_300_k_w_per_m_k": {"1": 0.95, "2": 0.896, "3": 0.965, "4": 0.847, "5": 0.893, "6": 0.949}, "thermal_diffusivity_at_300_k_mm2_per_s": 0.39, "by_temperature_w_per_m_k": {"100 K": 0.488, "150 K": 0.668, "200 K": 0.787, "250 K": 0.865, "300 K": 0.917, "400 K": 0.978, "500 K": 1.01, "600 K": 1.03}, "notes_on_the_results": {"cautions": ["In cells 1 and 2, the Bragg reflections are near or over our limit for a glass, so there may be some crystalline order.", "In cell 3, some interpolated modes away from Γ are imaginary, and are left out."]}}, "minimum_thermal_conductivity": {"method": "Cahill and Pohl's formula, for comparison, with the speeds of sound from Voigt's averages of VASP's r²SCAN+rVV10 elastic constants. For those a learned potential proposed how the ions follow a strain.", "known_error": "For about 75 oxides and nitrides, the value at 300 K was a median 1.0 times the measured one, and 0.7 to 1.6 for eight in ten. Such cells' Young's moduli average about a fifth under the measured ones, so the speeds are probably a tenth low.", "longitudinal_and_transverse_speeds_km_per_s": [5.83, 3.06], "at_300_k_w_per_m_k": 1.0, "at_high_temperature_w_per_m_k": 1.2}, "thermodynamics": {"method": "Our harmonic sums over the same r²SCAN+rVV10 modes of our DFT code, at constant volume.", "known_error": "They weren't checked against measurements. They leave out anharmonicity, expansion, the glass transition and the configurational entropy.", "heat_capacity_j_per_g_k": {"100 K": 0.191, "150 K": 0.294, "200 K": 0.37, "250 K": 0.423, "300 K": 0.461, "400 K": 0.507, "500 K": 0.533, "600 K": 0.549}, "vibrational_entropy_at_300_k_j_per_k_and_mole_of_atoms": 20.4, "zero_point_energy_mev_per_atom": 64.0}, "vibrations": {"method": "Our sums over the same harmonic r²SCAN+rVV10 modes and Allen–Feldman diffusivities of our DFT code, with the cells pooled. A participation ratio is 1 where all atoms share a mode's energy equally.", "known_error": "They weren't checked against measurements. In four cells of various glasses, VASP's wavenumbers agreed within about 5 cm⁻¹ (root mean square). So small a cell describes the lowest band poorly, and overstates a localised mode's participation ratio.", "columns": ["per cent of the modes", "their mean diffusivity in mm²/s", "per cent of the conductivity at 300 K", "their mean participation ratio at Γ", "per cent of the infrared intensity at Γ, by the Born charges of every cell"], "by_wavenumber_per_cm": {"0 to 100": [7.3, 0.764, 18.1, 0.28, 1.2], "100 to 200": [20.6, 0.505, 32.7, 0.33, 7.0], "200 to 300": [19.4, 0.355, 20.2, 0.43, 22.9], "300 to 400": [17.2, 0.278, 12.5, 0.37, 32.2], "400 to 500": [15.2, 0.276, 9.5, 0.33, 19.8], "500 to 600": [10.0, 0.256, 4.9, 0.31, 6.6], "600 to 700": [5.7, 0.214, 1.9, 0.18, 2.8], "700 to 800": [1.1, 0.038, 0.1, 0.05, 0.9], "800 to 900": [1.4, 0.023, 0.0, 0.04, 1.9], "900 to 1000": [1.5, 0.049, 0.1, 0.04, 3.8], "1000 to 1100": [0.5, 0.036, 0.0, 0.02, 1.0]}}, "dielectric_response": {"method": "Perturbation theory in r²SCAN+rVV10 by our DFT code, on a shifted 2×2×2 mesh, with the ions' part from the harmonic modes at Γ. One soft mode can dominate that part in a cell, so these are medians over every cell.", "known_error": "These weren't themselves checked against measurements. In 356 oxide cells both constants were a median 2% above those of a method in VASP, whose static constant erred by about 25% against measured oxides. That one was 1.6 to 1.8 times too high for five of nine films with much La or Zr, and only 0.4 to 0.6 of the four highest measured constants, those of Nb₂O₅, SrTa₂O₆, LaLuO₃ and a bismuth borate.", "electronic_dielectric_constant": 3.99, "static_dielectric_constant": 18.9, "mean_born_charges_e": {"O": -2.4, "Si": 3.23, "Y": 3.75, "Zr": 4.74}}, "notes_on_the_results": {"remarks": ["3 of the 6 melts showed Bragg peaks at first, and ended amorphous only when cooled again, faster."]}, "run_times": ["r²SCAN+rVV10 relaxation, perturbation theory with a field and Allen–Feldman sums in our DFT code, 6 runs (97 to 102 atoms): 391 to 639 s each on 16 vCPUs (AMD EPYC)."]}